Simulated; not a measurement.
{"film": "amorphous Ga–Zn oxide (Ga:Zn = 5:1)", "defect": "one H in an oxygen vacancy", "method": "Plane-wave PAW DFT in VASP 6.6.1, with the potentials In_d, Ga_d_GW, Zn, O and H, at 450 eV, in a periodic amorphous cell of about 72 metal atoms, made self-consistent at the one k-point (¼, ¼, ¼). Each run begins with a rough one in PBEsol, which in a charged cell gives a BRMIX warning, as it starts from neutral atoms. Every run is a single point at a structure that r²SCAN relaxed in our DFT code, in a cell that a learned potential had quenched. A defect's structure is a minimum from a search about one site. It needn't be the lowest there, nor its charge the stable one. The cell has one defect for about 100 O, and a uniform background cancels any charge. Its O are matched to the perfect film's by the least movement, which also names any vacant site, and a distance from the defect is from the nearest of that site and its H. r²SCAN and LAK are meta-GGAs, and HSE06 is a screened hybrid. A quadrupole coupling, as NMR sees it, is C_Q = eQV_zz/h, where V_zz is the largest principal value in size of the electric field gradient at the nucleus, with the atoms at rest and no spin. η is that tensor's asymmetry, from 0 to 1, and near 1 the sign of C_Q means little. Q is 2.85783 for ²H, −25.58 for ¹⁷O, 772 for ¹¹⁵In, 107 for ⁷¹Ga and 122 for ⁶⁷Zn, in mb (Pyykkö, Mol. Phys. 116, 1328, 2018), the last good to 8%. The cores are frozen, so their polarisation is left out. The atoms described are any H, any hydroxyl's O, the nearest metal to any H on metal and, where electrons are trapped, the nearby metal or pair of metals whose spheres gain most s electrons in r²SCAN. Beside an H, those must also match the metals that hold the electrons in our DFT code. If that leaves no O or no metal, the most changed one is added, which is that within 4 Å whose 1s level the defect moves most, up or down. In, Ga and Zn count as bonded to O within 2.65, 2.35 and 2.5 Å, and to H within 2.45, 2.2 and 2.25, and H to O within 1.3.", "film's_making": "The film is modelled by 8 cubic, periodic and stoichiometric cells of 174 atoms, with no surface and no hydrogen of their own. A learned potential cooled each from a melt, at 10 K/ps from 1,900 to 700 K, at no pressure. r²SCAN relaxed the cells to zero pressure, though a cube keeps a shear stress of about 1 GPa, and aged them: it put a vacancy (neutral, and +2) or a proton at each O, or a hydride beside each metal atom, relaxed, undid that and relaxed again, and kept any form that was over 0.04 eV lower with no O–O or metal–metal bond. A wider search can still find lower ones. A sputtered or ALD film isn't made so, and its structure may differ.", "known_errors": "Against PySCF's r²SCAN with all electrons in 11 small molecules, the gradients at In, Ga and Zn were on average 10 to 12% too small with the usual potentials, and 2 to 4% with semicore ones, which free the next s and p shells. With either they were about 4% too small at O, and 3% too large at H. In four cells of amorphous InGaZnO₄, semicore potentials raised In's by 10%, Ga's by 9% and Zn's by 4%. No value here is corrected for that. In five defects' cells with the usual potentials, a cutoff of 600 eV or four k-points moved an element's in r²SCAN by under 1% on average. No larger cell was tried, and no second code has repeated a film.", "lab_check": "Against seven measured couplings of Zn, Ga and O in crystalline oxides and hydroxides, r²SCAN's median miss was 20%, which misses our bar of 15%, LAK's 20% and HSE06's 18%. r²SCAN's were 20 to 26% too small at three Ga, 43% at the one Zn, and up to 17% too large at three O. With semicore potentials, which we tried afterwards, its median miss was 18%. We found none at In or H, or in a film.", "series": "Quadrupole couplings: single H atoms in oxygen vacancies in amorphous Ga–Zn oxide (Ga:Zn = 5:1)", "cell": {"name": "cell 7, site 93", "atoms_with_no_defect": "Ga60 Zn12 O102", "side_Å": 12.86, "film's_density_g/cm³": 5.2}, "charge": "−1", "hydrogen_is": "H on metal", "metals_about_the_vacant_site_in_the_perfect_film": "Ga3", "atoms_within_4_Å_of_the_defect_or_described_below,_by_their_numbers_in_this_cell,_xyz_in_Å": "the vacant site: 1.08 0.55 -1.77; H 173: 0.00 0.00 0.00; Ga 11: 2.46 0.19 -1.36; Ga 55: -0.56 0.32 1.47; Ga 8: 0.81 -0.34 -3.10; O 143: 2.08 1.76 -0.51; Ga 46: 0.21 2.17 -0.67; O 128: 0.08 2.19 1.18; O 120: -1.98 -0.95 1.31; O 123: -1.00 -0.69 -2.99; O 129: -1.31 1.85 -1.57; O 119: 2.62 -1.23 -0.14; O 148: 0.46 -0.64 2.76; O 100: 0.79 0.76 -4.67; O 113: 1.60 -2.07 -3.07; Ga 18: -1.40 -2.67 0.82; O 112: -0.07 -3.16 -0.30; O 141: 2.93 2.75 -3.20; Ga 44: 2.48 1.53 -4.51; O 91: 4.31 0.31 -1.90; Zn 69: 1.56 -2.62 -1.17; O 82: 0.86 3.78 -1.30; Ga 21: 2.70 3.42 -1.35; Ga 59: -2.35 0.54 -2.39; O 132: -1.52 1.31 2.92; O 73: -3.49 0.14 -0.86; O 84: 3.57 0.01 -4.67; Ga 22: -3.69 -1.08 0.44; Ga 1: 1.54 3.04 1.91", "about_this_form": ["A wider search in r²SCAN has since found a lower form at this site and charge.", "Its H is bonded as at charge +1, and metals nearby trap the two further electrons. Except in Ga-rich films with no In, such forms nearly always lie over their site's form at +1 in HSE06, even with the Fermi level at the conduction edge."], "nuclei": [{"nucleus": "²H of atom 173", "is": "an H on metal", "neighbours_(and_how_many_O_each_metal_has)": "Ga at 1.61 Å (4 O); nearest O at 2.50 and 2.56 Å", "C_Q_MHz": {"r²SCAN": 0.061, "LAK": 0.064, "HSE06": 0.061}, "η": {"r²SCAN": 0.24, "LAK": 0.24, "HSE06": 0.25}}, {"nucleus": "¹⁷O of atom 113", "is": "the most changed O within 4 Å", "neighbours_(and_how_many_O_each_metal_has)": "Ga at 1.82 Å (4 O), Ga at 1.90 Å (3 O), Zn at 1.98 Å (4 O)", "from_the_defect_Å": 2.97, "in_the_perfect_film": "Ga at 1.85 Å (4 O), Ga at 1.87 Å (4 O), Zn at 2.00 Å (4 O)", "moved_from_there_Å": 0.23, "in_the_perfect_film_in_r²SCAN": {"C_Q_MHz": 5.16, "η": 0.29}, "C_Q_MHz": {"r²SCAN": 5.23, "LAK": 4.89, "HSE06": 5.39}, "η": {"r²SCAN": 0.32, "LAK": 0.3, "HSE06": 0.34}}, {"nucleus": "⁷¹Ga of atom 55", "is": "the nearest metal to an H on metal", "neighbours": "O at 1.90, 1.92, 2.00 and 2.00 Å; H at 1.61 Å; nearest metal Ga at 2.93 Å", "from_the_defect_Å": 1.61, "in_the_perfect_film": "O at 1.77, 1.82, 1.86 and 1.88 Å; nearest metal Ga at 3.09 Å", "moved_from_there_Å": 0.21, "in_the_perfect_film_in_r²SCAN": {"C_Q_MHz": -21.0, "η": 0.76}, "C_Q_MHz": {"r²SCAN": -22.6, "LAK": -22.4, "HSE06": -23.1}, "η": {"r²SCAN": 0.88, "LAK": 0.87, "HSE06": 0.87}}, {"nucleus": "⁷¹Ga of atom 8", "is": "a metal with a share of the trapped electrons", "neighbours": "O at 1.85, 1.90 and 1.92 Å; nearest metal Ga at 2.45 Å", "from_the_defect_Å": 1.62, "in_the_perfect_film": "O at 1.80, 1.85, 1.85 and 1.85 Å; nearest metal Ga at 2.96 Å", "moved_from_there_Å": 0.29, "s_electrons_gained_in_r²SCAN": 0.1, "in_the_perfect_film_in_r²SCAN": {"C_Q_MHz": 13.1, "η": 0.38}, "C_Q_MHz": {"r²SCAN": -22.4, "LAK": -23.7, "HSE06": -23.3}, "η": {"r²SCAN": 0.73, "LAK": 0.67, "HSE06": 0.72}}, {"nucleus": "⁷¹Ga of atom 11", "is": "a metal with a share of the trapped electrons", "neighbours": "O at 1.83, 1.88 and 1.93 Å; nearest metal Ga at 2.45 Å", "from_the_defect_Å": 1.48, "in_the_perfect_film": "O at 1.79, 1.82, 1.85 and 1.87 Å; nearest metal Ga at 3.04 Å", "moved_from_there_Å": 0.6, "s_electrons_gained_in_r²SCAN": 0.08, "in_the_perfect_film_in_r²SCAN": {"C_Q_MHz": -16.7, "η": 0.54}, "C_Q_MHz": {"r²SCAN": 19.5, "LAK": 20.4, "HSE06": 20.1}, "η": {"r²SCAN": 0.47, "LAK": 0.57, "HSE06": 0.49}}], "other_atoms_within_4_Å": {"columns": "the atom (and its neighbours), its distance from the defect in Å, C_Q in MHz in the perfect film in r²SCAN, the same here in r²SCAN, LAK and HSE06, and η here in r²SCAN", "rows": ["O 143 (Ga3) 2.01 5.10 3.05 2.83 3.20 0.25", "Ga 46 (4 O) 2.14 -14.3 27.6 27.8 28.4 0.72", "O 128 (Ga3) 2.50 6.38 5.25 4.96 5.37 0.41", "O 120 (Ga3, was Ga2) 2.56 -4.80 5.08 4.78 5.26 0.07", "O 123 (Ga3) 2.71 5.23 5.15 4.74 5.41 0.09", "O 129 (Ga3) 2.73 5.29 5.47 5.08 5.63 0.96", "O 119 (Ga2Zn) 2.86 5.94 6.08 5.70 6.22 0.73", "O 148 (Ga2Zn) 2.87 5.00 5.42 5.02 5.61 0.81", "O 100 (Ga3) 2.93 6.63 6.23 5.84 6.44 0.44", "Ga 18 (4 O) 3.12 -19.1 24.3 24.3 25.1 0.57", "O 112 (GaZn2) 3.17 4.74 5.10 4.73 5.27 0.75", "O 141 (Ga2Zn) 3.21 -5.11 -5.08 -4.79 -5.26 0.80", "Ga 44 (4 O) 3.22 17.5 15.8 15.9 16.3 0.94", "O 91 (Ga3) 3.24 5.86 5.38 5.03 5.58 0.41", "Zn 69 (4 O) 3.26 -13.7 -13.6 -13.7 -13.9 0.24", "O 82 (Ga3) 3.27 5.43 4.54 4.12 4.78 0.26", "Ga 21 (5 O, was 6 O) 3.31 28.1 26.5 26.9 27.0 0.36", "Ga 59 (5 O) 3.39 24.3 26.4 26.5 27.3 0.27", "O 132 (Ga3) 3.54 5.40 5.56 5.18 5.76 0.45", "O 73 (Ga3) 3.60 5.59 5.55 5.20 5.74 0.29", "O 84 (Ga2Zn) 3.85 -5.28 -5.42 -5.22 -5.59 0.89", "Ga 22 (4 O) 3.87 23.7 20.9 21.1 21.6 0.10", "Ga 1 (4 O, was 5 O) 3.90 9.3 -18.4 -18.5 -19.2 0.95"]}, "run_times": ["r²SCAN ground state, with core levels and field gradients, in VASP, 2 runs (174 atoms): 628 to 826 s each on 16 vCPUs (AMD EPYC).", "LAK ground state, with core levels and field gradients, in VASP (174 atoms): 752 s on 16 vCPUs (AMD EPYC).", "HSE06 ground state, with core levels and field gradients, in VASP (174 atoms): 3,853 s on 16 vCPUs (AMD EPYC)."]}